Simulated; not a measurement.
{"series": "A free film of a compound in the phase zinc blende (F-43m) with (110) faces, 11 layers of cations thick, at its crystal's own lattice, bare", "what_changes": "the compound", "about": "These values are gathered from the members' own records, and the series may have further members that aren't given here. A pair of members is compared in the methods that have both. The methods disagree on it if two put it in opposite orders, each by more than any stated margin, and it's otherwise too close to tell if one is within that margin. Signs are counted likewise. A percentage is null where the mean size is within the margin. Agreement between methods doesn't show that they're right.", "quantities": [{"quantity": "the mean surface energy of its two faces, in J/m²", "methods_and_checks": ["Single points, in VASP unless another code is named, on r²SCAN+rVV10 structures that the learned potential PET-MAD searched, at 0 K with static nuclei. One-shot HSE06 is HSE06's energy and levels on r²SCAN+rVV10's orbitals, without self-consistency. r²SCAN+rVV10's bare surface energies, as means over Wulff shapes, against 17 measured on oxides, nearly all by calorimetry on powders: 28% off on average (our mark is 25%), and 7 are too large in size; the changes between them are 79% off (mark 50%), and 37 of 49 go the right way. This missed our marks. The measurements disagree too: monoclinic ZrO2 has 3.45 J/m² by its heat of solution (Radha et al., 2009), and 1.93 by that of adsorbing water (Drazin and Castro, 2015). r²SCAN+rVV10's shifts of the outer atoms, against 18 from diffraction on TiO2, Al2O3, MgO and ZnO: 64% off on average (our mark is 40%), and 12 are too large in size; 16 of 18 have the right sign. This missed our marks. A search with twice the effort, from another seed, found a lower form, by over 0.02 J/m², in 0 of 40 bare films that keep their phase. The largest gain was 0.00 J/m², or 0% of their mean surface energy. The records give the forms so found, but a film with no such start may have missed as much."], "members": [{"member": "GaN", "r²SCAN+rVV10": 2.259, "r²SCAN": 2.029, "PBEsol": 1.937, "LDA": 2.12, "one-shot HSE06": 1.938}, {"member": "ZnO", "r²SCAN+rVV10": 1.34, "r²SCAN": 1.155, "PBEsol": 1.036, "LDA": 1.194, "one-shot HSE06": 1.029}], "agreement": {"margin": 0.02, "all methods": {"on_each_member's_sign": {"agree": 2, "disagree": 0}, "on_each_pair's_order": {"agree": 1, "disagree": 0}}, "r²SCAN against r²SCAN+rVV10": {"on_each_member's_sign": {"agree": 2, "disagree": 0}, "on_each_pair's_order": {"agree": 1, "disagree": 0}, "mean_difference": -0.208, "mean_absolute_difference_as_percent_of_the_mean_size": 11.5, "mean_absolute_difference_in_changes_between_members_as_percent_of_their_mean_size": 4.9}, "PBEsol against r²SCAN+rVV10": {"on_each_member's_sign": {"agree": 2, "disagree": 0}, "on_each_pair's_order": {"agree": 1, "disagree": 0}, "mean_difference": -0.313, "mean_absolute_difference_as_percent_of_the_mean_size": 17.4, "mean_absolute_difference_in_changes_between_members_as_percent_of_their_mean_size": 2.0}, "LDA against r²SCAN+rVV10": {"on_each_member's_sign": {"agree": 2, "disagree": 0}, "on_each_pair's_order": {"agree": 1, "disagree": 0}, "mean_difference": -0.142, "mean_absolute_difference_as_percent_of_the_mean_size": 7.9, "mean_absolute_difference_in_changes_between_members_as_percent_of_their_mean_size": 0.8}, "one-shot HSE06 against r²SCAN+rVV10": {"on_each_member's_sign": {"agree": 2, "disagree": 0}, "on_each_pair's_order": {"agree": 1, "disagree": 0}, "mean_difference": -0.316, "mean_absolute_difference_as_percent_of_the_mean_size": 17.6, "mean_absolute_difference_in_changes_between_members_as_percent_of_their_mean_size": 1.1}}}, {"quantity": "the film's energy over the compound's usual crystal, in meV per cation", "methods_and_checks": ["Single points, in VASP unless another code is named, on r²SCAN+rVV10 structures that the learned potential PET-MAD searched, at 0 K with static nuclei. One-shot HSE06 is HSE06's energy and levels on r²SCAN+rVV10's orbitals, without self-consistency. r²SCAN+rVV10's bare surface energies, as means over Wulff shapes, against 17 measured on oxides, nearly all by calorimetry on powders: 28% off on average (our mark is 25%), and 7 are too large in size; the changes between them are 79% off (mark 50%), and 37 of 49 go the right way. This missed our marks. The measurements disagree too: monoclinic ZrO2 has 3.45 J/m² by its heat of solution (Radha et al., 2009), and 1.93 by that of adsorbing water (Drazin and Castro, 2015). r²SCAN+rVV10's shifts of the outer atoms, against 18 from diffraction on TiO2, Al2O3, MgO and ZnO: 64% off on average (our mark is 40%), and 12 are too large in size; 16 of 18 have the right sign. This missed our marks. A search with twice the effort, from another seed, found a lower form, by over 0.02 J/m², in 0 of 40 bare films that keep their phase. The largest gain was 0.00 J/m², or 0% of their mean surface energy. The records give the forms so found, but a film with no such start may have missed as much."], "members": [{"member": "GaN", "r²SCAN+rVV10": 380.7, "r²SCAN": 343.6, "PBEsol": 326.8, "LDA": 356.1, "one-shot HSE06": 332.9}, {"member": "ZnO", "r²SCAN+rVV10": 239.2, "r²SCAN": 209.1, "PBEsol": 185.6, "LDA": 211.3, "one-shot HSE06": 193.2}], "agreement": {"margin": 3.0, "all methods": {"on_each_member's_sign": {"agree": 2, "disagree": 0}, "on_each_pair's_order": {"agree": 1, "disagree": 0}}, "r²SCAN against r²SCAN+rVV10": {"on_each_member's_sign": {"agree": 2, "disagree": 0}, "on_each_pair's_order": {"agree": 1, "disagree": 0}, "mean_difference": -33.6, "mean_absolute_difference_as_percent_of_the_mean_size": 10.8, "mean_absolute_difference_in_changes_between_members_as_percent_of_their_mean_size": 4.9}, "PBEsol against r²SCAN+rVV10": {"on_each_member's_sign": {"agree": 2, "disagree": 0}, "on_each_pair's_order": {"agree": 1, "disagree": 0}, "mean_difference": -53.7, "mean_absolute_difference_as_percent_of_the_mean_size": 17.3, "mean_absolute_difference_in_changes_between_members_as_percent_of_their_mean_size": 0.2}, "LDA against r²SCAN+rVV10": {"on_each_member's_sign": {"agree": 2, "disagree": 0}, "on_each_pair's_order": {"agree": 1, "disagree": 0}, "mean_difference": -26.2, "mean_absolute_difference_as_percent_of_the_mean_size": 8.5, "mean_absolute_difference_in_changes_between_members_as_percent_of_their_mean_size": 2.3}, "one-shot HSE06 against r²SCAN+rVV10": {"on_each_member's_sign": {"agree": 2, "disagree": 0}, "on_each_pair's_order": {"agree": 1, "disagree": 0}, "mean_difference": -46.9, "mean_absolute_difference_as_percent_of_the_mean_size": 15.1, "mean_absolute_difference_in_changes_between_members_as_percent_of_their_mean_size": 1.3}}}, {"quantity": "the film's gap, in eV", "methods_and_checks": ["Single points, in VASP unless another code is named, on r²SCAN+rVV10 structures that the learned potential PET-MAD searched, at 0 K with static nuclei. One-shot HSE06 is HSE06's energy and levels on r²SCAN+rVV10's orbitals, without self-consistency. The crystals' ionisation energies in HSE06, one-shot or self-consistent, against 9 from photoemission on oxides and GaN: 7% off on average (our mark is 10%), and 3 are too large in size; the changes between them are 71% off (mark 50%), and 24 of 27 go the right way. This missed our marks. A search with twice the effort, from another seed, found a lower form, by over 0.02 J/m², in 0 of 40 bare films that keep their phase. The largest gain was 0.00 J/m², or 0% of their mean surface energy. The records give the forms so found, but a film with no such start may have missed as much. One-shot gaps are wider than self-consistent ones by 10% in TiO2, 32% in CeO2, and within 5% of them in our other compounds that had both."], "members": [{"member": "GaN", "r²SCAN+rVV10": 1.9, "one-shot HSE06": 2.78}, {"member": "ZnO", "r²SCAN+rVV10": 1.27, "one-shot HSE06": 2.59}], "agreement": {"margin": 0.05, "one-shot HSE06 against r²SCAN+rVV10": {"on_each_member's_sign": {"agree": 2, "disagree": 0}, "on_each_pair's_order": {"agree": 1, "disagree": 0}, "mean_difference": 1.1, "mean_absolute_difference_as_percent_of_the_mean_size": 69.4, "mean_absolute_difference_in_changes_between_members_as_percent_of_their_mean_size": 69.8}}}, {"quantity": "the crystal's ionisation energy through the film's faces, as their mean, in eV", "methods_and_checks": ["Single points, in VASP unless another code is named, on r²SCAN+rVV10 structures that the learned potential PET-MAD searched, at 0 K with static nuclei. One-shot HSE06 is HSE06's energy and levels on r²SCAN+rVV10's orbitals, without self-consistency. The crystals' ionisation energies in HSE06, one-shot or self-consistent, against 9 from photoemission on oxides and GaN: 7% off on average (our mark is 10%), and 3 are too large in size; the changes between them are 71% off (mark 50%), and 24 of 27 go the right way. This missed our marks. A search with twice the effort, from another seed, found a lower form, by over 0.02 J/m², in 0 of 40 bare films that keep their phase. The largest gain was 0.00 J/m², or 0% of their mean surface energy. The records give the forms so found, but a film with no such start may have missed as much. One-shot gaps are wider than self-consistent ones by 10% in TiO2, 32% in CeO2, and within 5% of them in our other compounds that had both."], "members": [{"member": "GaN", "r²SCAN+rVV10": 6.15, "one-shot HSE06": 6.69}, {"member": "ZnO", "r²SCAN+rVV10": 6.2, "one-shot HSE06": 7.25}], "agreement": {"margin": 0.05, "one-shot HSE06 against r²SCAN+rVV10": {"on_each_member's_sign": {"agree": 2, "disagree": 0}, "on_each_pair's_order": {"agree": 0, "disagree": 0, "too_close_to_tell": 1}, "mean_difference": 0.795, "mean_absolute_difference_as_percent_of_the_mean_size": 12.9, "mean_absolute_difference_in_changes_between_members_as_percent_of_their_mean_size": null}}}, {"quantity": "the mean surface stress, in N/m", "methods_and_checks": ["Single points, in VASP unless another code is named, on r²SCAN+rVV10 structures that the learned potential PET-MAD searched, at 0 K with static nuclei. One-shot HSE06 is HSE06's energy and levels on r²SCAN+rVV10's orbitals, without self-consistency. It hasn't been checked against measurements. A search with twice the effort, from another seed, found a lower form, by over 0.02 J/m², in 0 of 40 bare films that keep their phase. The largest gain was 0.00 J/m², or 0% of their mean surface energy. The records give the forms so found, but a film with no such start may have missed as much."], "members": [{"member": "GaN", "r²SCAN+rVV10": -0.6}, {"member": "ZnO", "r²SCAN+rVV10": -0.87}]}]}